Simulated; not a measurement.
{"formula": "RbBiMnSe3", "space_group": "P2_1/m", "property": "Bader charges", "method": {"name": "r²SCAN+rVV10, with Bader's analysis of the density", "program": "our DFT code", "known_error": "In our tests on over 100 crystals, our DFT code's and VASP's mean charges of an element differed by 0.01 e in the median, and by about 0.3 e at most, in perchlorates, where our DFT code's match a calculation with all the electrons."}, "notes": ["Sites are numbered by element in the order of the structure's list, and are given only where an element's atoms differ by 0.05 e or more.", "A Bader charge is not an oxidation state: in a salt it's usually smaller, and in an alloy it also counts how the atoms share the space.", "Our own script averages the atoms' charges, and gives any maximum of the density on a bond between two like atoms of a non-metal or metalloid to those atoms.", "The values leave out spin–orbit coupling.", "The remaining notes are on the crystal's structure and ground state.", "Without spin–orbit coupling, the gap in r²SCAN+rVV10 of a compound of Pb, Bi or Po can be far wider than the real one, as it is in PbTe and Bi₂Te₃.", "With spin–orbit coupling a gap in r²SCAN+rVV10 is usually too narrow, so it needn't be nearer the real one than the gap without.", "r²SCAN+rVV10 can choose the wrong magnetic order, or give one to a crystal that really has none."], "caution": "The crystal's structure or ground state is in some doubt; see the notes after the results.", "structure": {"cell": {"a": 9.446, "b": 4.224, "c": 9.817, "beta": 106.75}, "sites": [["Rb", "2e", 0.1961, 0.25, 0.233], ["Bi", "2e", 0.665, 0.25, 0.1319], ["Mn", "2e", 0.081, 0.25, 0.6015], ["Se", "2e", 0.1186, 0.25, 0.8656], ["Se", "2e", 0.5465, 0.25, 0.8393], ["Se", "2e", 0.809, 0.25, 0.4749]], "relaxed_in": "r²SCAN+rVV10", "starting_structure": "a calculated one from the Alexandria database"}, "values": {"mean_charges_e": {"Rb": 0.81, "Bi": 1.16, "Mn": 1.03, "Se": -1.0}, "charges_of_unlike_sites_e": {"Se1": -1.01, "Se2": -0.89, "Se3": -1.11}, "mean_basin_volumes_Å3": {"Rb": 28.3, "Bi": 23.9, "Mn": 14.4, "Se": 37.4}}, "ground_state": {"method": "r²SCAN+rVV10", "program": "our DFT code", "energy_above_hull_meV_per_atom": 13, "magnetic_order": "antiferromagnetic"}, "notes_on_the_results": {"notes": ["The basins leave out 5% of the cell, where the density is under 0.001 electrons per bohr³.", "The remaining notes are on the crystal's structure and ground state.", "The ground state's band edges weren't searched for again with spin–orbit coupling, so its gap with that may be too wide."]}, "run_times": {"this_property": ["Our DFT code, r²SCAN+rVV10 single point with Bader charges (24 atoms, 60 k-points, spin-polarised): 1.9 min on 16 vCPUs (Intel Xeon)."]}}